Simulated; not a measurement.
{"formula": "Bi3Se4", "space_group": "R-3m", "property": "lattice thermal conductivity", "of": {"temperature_K": 300}, "method": {"name": "the phonons' Boltzmann equation with three-phonon, four-phonon and isotope scattering but none by electrons, and wave-like tunnelling between branches, on forces from r²SCAN+rVV10", "program": "The DFT code, phono3py 4.13 and FourPhonon 1.3, with our own scripts for the force constants", "known_error": "In our test on six metals, against the lattice's part in published calculations that have the electrons' scattering, three came within 15% and three were about 2 to 4 times too high, and four carbides and nitrides that we checked for their high values were 4 to 9 times too high."}, "notes": ["The conductivity is a mean over directions, for the perfect lattice as it is at 0 K, whether or not that survives to this temperature.", "The force constants were fitted to the forces in 114 randomly displaced supercells, without the long-range forces of Born charges, which need a gap.", "Across weak bonds the value is the least sure: in three layered crystals, other random supercells moved it by 11 to 24%, and the ratio of the best direction to the worst by up to 37%.", "The strongest bonds set the cubic forces' share, which says little of a loosely held atom.", "The carriers' medians are weighted by the heat that each mode carries, and that of the free path needn't be the product of the other two. These medians follow whichever modes still carry the heat, so more scattering can raise them.", "Branches are counted from the lowest at each wavevector.", "The phonons' mesh has 1,521 wavevectors, and a listed mode's share of the heat is that of all its equivalent wavevectors together. The modes nearest Γ also stand for the longer waves that the mesh misses, so their shares, and those of the lowest frequencies, depend on the mesh.", "Tunnelling between branches is in the conductivity, and is left out of the shares of the heat and of the medians. Tunnelling isn't calculated again for any figure in grains, with one isotope or without four-phonon scattering.", "The grains' walls are taken to scatter every phonon.", "The heat capacity and the diffusivity too are the vibrations' alone.", "The supercells' electrons are smeared by 0.2 eV, which weakens any anomaly that comes from the Fermi surface.", "Wavevectors q are in the reciprocal axes of the conventional cell.", "The vibrations are calculated without spin–orbit coupling, which can shift them with such heavy atoms."], "caution": "Some of these results are doubtful; see the notes after them.", "structure": {"cell": {"a": 4.325, "c": 37.706}, "sites": [["Bi", "3a", 0, 0, 0], ["Bi", "6c", 0, 0, 0.4281], ["Se", "6c", 0, 0, 0.1313], ["Se", "6c", 0, 0, 0.2905]], "relaxed_in": "r²SCAN+rVV10", "starting_structure": "a calculated one from the Materials Project"}, "values": {"conductivity_W_per_m_K": 1.1, "conductivity_by_axis_W_per_m_K": {"a": 1.3, "b": 1.3, "c": 0.77}, "isotopically_pure_conductivity_W_per_m_K": 1.1, "conductivity_in_100_nm_grains_W_per_m_K": 0.98, "lattice_thermal_diffusivity_mm2_per_s": 0.8, "isochoric_heat_capacity_MJ_per_m3_K": 1.4, "heat_carriers": {"median_free_path_nm": 9.3, "median_speed_km_per_s": 1.3, "median_lifetime_ps": 6.1, "percent_of_heat_capacity_that_carries_half_the_heat": 3.0}, "frequency_below_which_heat_is_carried_cm-1": {"50%": 29, "90%": 89}, "percent_of_heat_by_frequency_cm-1": {"0 to 20": 34, "20 to 40": 35, "40 to 60": 15, "60 to 80": 5, "80 to 100": 3, "100 to 120": 5, "over 120": 3}, "percent_of_heat_by_branch": {"1": 25, "2": 24, "3": 21, "4": 5, "5": 4, "6": 3, "7 to 21": 18}, "modes_that_carry_the_most_heat": [{"branch": 3, "at": "q = (0, 0, 1/3)", "equivalent_wavevectors": 2, "frequency_cm-1": 6, "speed_km_per_s": 2.1, "lifetime_ps": 260, "percent_of_heat": 2.7}, {"branch": 3, "at": "q = (1/13, 0, 0)", "equivalent_wavevectors": 6, "frequency_cm-1": 19, "speed_km_per_s": 2.5, "lifetime_ps": 17, "percent_of_heat": 2.2}, {"branch": 3, "at": "q = (0, 1/13, 1/3)", "equivalent_wavevectors": 6, "frequency_cm-1": 19, "speed_km_per_s": 2.3, "lifetime_ps": 24, "percent_of_heat": 2.2}, {"branch": 2, "at": "q = (1/13, 0, 0)", "equivalent_wavevectors": 6, "frequency_cm-1": 11, "speed_km_per_s": 1.7, "lifetime_ps": 36, "percent_of_heat": 2.1}, {"branch": 2, "at": "q = (1/13, 0, 1/3)", "equivalent_wavevectors": 6, "frequency_cm-1": 8, "speed_km_per_s": 1.3, "lifetime_ps": 49, "percent_of_heat": 1.4}, {"branch": 1, "at": "q = (1/13, 1/13, 2/3)", "equivalent_wavevectors": 12, "frequency_cm-1": 14, "speed_km_per_s": 1.7, "lifetime_ps": 19, "percent_of_heat": 1.2}, {"branch": 1, "at": "q = (1/13, 1/13, 1/3)", "equivalent_wavevectors": 12, "frequency_cm-1": 11, "speed_km_per_s": 1.6, "lifetime_ps": 19, "percent_of_heat": 1.2}, {"branch": 2, "at": "q = (0, 1/13, 1/3)", "equivalent_wavevectors": 6, "frequency_cm-1": 12, "speed_km_per_s": 1.7, "lifetime_ps": 20, "percent_of_heat": 1.0}], "heat_capacity_weighted_anharmonic_linewidth_percent_of_frequency": 5.8, "cubic_forces_at_classical_thermal_displacements_percent_of_harmonic": 26, "four_phonon_percent_of_heat_carrying_phonons_scattering": 8, "tunnelling_percent_of_conductivity": 19}, "ground_state": {"method": "r²SCAN+rVV10", "program": "dft", "energy_above_hull_meV_per_atom": 76, "magnetic_order": "none"}, "notes_on_the_results": {"notes": ["In r²SCAN+rVV10 the crystal has no gap, or one of under 0.1 eV. Heat that electrons carry, which is most of a good metal's, is left out, and so is their scattering of phonons. In our test, InAs, InSb and black phosphorus, whose calculated gaps are under 0.1 eV, came within 13% of their measured conductivities. Cu, TiC and θ-TaN came within 15% of the lattice's part in published calculations that have that scattering, but W was 4 times as high. Al was about 2 to 3.5 times as high as published even without it. TiN, HfN, TaC and NbC, which were checked for their high values, were 4 to 9 times as high as published lattice parts.", "The conductivity would be 8% higher without four-phonon scattering, and 3% lower in the relaxation-time approximation.", "Our own correction for the longest sound waves, which phono3py's mesh samples poorly, gives 4% of the conductivity.", "At 300 K its phonons are strongly damped. Heat then also shifts their frequencies, which is left out, and can change the value by a third or more.", "A separate calculation of its harmonic spectrum, by frozen waves, found no imaginary mode at its own wavevectors."]}, "run_times": {"this_property": ["Drawing of randomly displaced supercells: 1 s on 4 vCPUs (AMD EPYC).", "r²SCAN+rVV10 single point, 118 runs: from 13 s (28 atoms, 18 k-points) to 53 s (35 atoms, 48 k-points) on 16 vCPUs, summing to 47 min.", "phono3py and FourPhonon, phonon Boltzmann transport with three-phonon scattering and randomly sampled four-phonon processes, after a fit of force constants to given forces (7 atoms, 1,521 three-phonon q-points): 3.9 min on 16 vCPUs (AMD EPYC).", "Together these used 14 vCPU-hours."]}}